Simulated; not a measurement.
{"material": "Fm-3m InTe(111) on Pm-3m ScAl₃(111)", "family": "joints between two conductors", "design": {"substrate": "ScAl3", "film": "InTe", "fit": 1}, "method": "One abrupt interface between two stoichiometric slabs in vacuum, at 0 K, with the film strained to the substrate. Indices are on the axes of each space group's standard setting. Each crystal was relaxed beforehand in r²SCAN+rVV10 in VASP. The learned potential PET-MAD ranked its faces and endings, and with D3 chose the arrangement, and but for magnetic metals and some other magnets set the film's thinning and inner displacements and each slab's far face, which DFT holds as they are. r²SCAN+rVV10 in our DFT code (PAW, 480 eV, dipole correction) relaxed up to 6 Å on each side of the interface, and the same atoms of each slab alone, for up to three pairs of endings. The values are those of the pair with the highest work of separation less the cost of its two cuts, which is the potential's less what the bare slabs gain in DFT.", "check_against_measurements": {"summary": "The works were compared with published values for 30 pairs. The 6 pairs of solid elements, whose values rest on estimated surface energies, were 0.27 J/m² off (root mean square), but the 24 of a metal on a carbide, nitride or boride, mostly measured as liquid drops and then raised by 28% (the median by which the solid metals' calculated surface energies exceed their liquids' measured surface tensions), were 1.3 J/m² too high on average, and their differences hardly beat predicting none (1.15 against 1.26 J/m²). The work functions of 41 faces, nearly all of elements, were 0.31 eV off, and 0.11 eV too low on average. Works between other compounds, and the distance, are unchecked. About a fifth of the library was added after this comparison: most of its magnets, ordered alloys and semimetals, every crystal of over 24 atoms, and those with Pr, Nd or a noble gas.", "properties": {"work of separation": {"bar": "missed, with an error in a change of 1.18 J/m², against a bar of 0.45 and 1.44 for predicting no change", "least_change_taken_as_resolved": "1.45 J/m²"}, "contact potential": {"bar": "missed, with an error in a change of 0.41 eV, against a bar of 0.30 and 0.82 for predicting no change", "least_change_taken_as_resolved": "0.45 eV"}}}, "warnings": ["Nothing tests how far the two crystals would react in time, or whether this interface could be grown. Other faces, endings or oxygen contents can give very different values."], "substrate": {"formula": "ScAl3", "space_group": "Pm-3m", "lattice_lengths_A": [4.079, 4.079, 4.079], "face": "(111)", "cells_in_the_ending": 1, "outer_planes_before_relaxing": "ScAl₃, ScAl₃ at 2.4 Å", "on_the_relaxed_bare_face": "each element's outermost atom lies at a depth of 0.0 Å for Al and 0.2 Å for Sc", "bare_work_function_eV": 4.37}, "film": {"formula": "InTe", "space_group": "Fm-3m", "lattice_lengths_A": [6.197, 6.197, 6.197], "face": "(111)", "cells_in_the_ending": 1, "outer_planes_before_relaxing": "In, Te at 1.8 Å", "on_the_relaxed_bare_face": "each element's outermost atom lies at a depth of 0.0 Å for In and 1.9 Å for Te", "note": "The lattice lengths are the unstrained crystal's, and the bare levels the strained film's.", "bare_work_function_eV": 4.16}, "fit": "7 cells of InTe(111) on 4 of ScAl₃(111), with [12-3] along [10-1], in 115.3 Å² and 136 atoms; the film is strained by −0.5% and −0.5% in the plane and +0.7% along its normal", "values": {"work_of_separation_J_per_m2": 1.2, "shortest_distance_across_A": 2.78, "contact_potential_eV": -0.21}, "standard_errors": {"work_of_separation_J_per_m2": 0.06, "contact_potential_eV": 0.42, "shortest_distance_across_A": 0.03}, "definitions": {"work_of_separation_J_per_m2": "The energy to part the interface into two relaxed slabs, with the film still strained.", "shortest_distance_across_A": "The shortest distance between an atom of the substrate and one of the film.", "contact_potential_eV": "The film's work function less the substrate's, on the bare faces that join.", "standard_errors": "Rough allowances for tied endings, a field in a slab, charge in r²SCAN's bands or a semimetal's gap on the k-mesh. They aren't statistical, and leave out the method's own error."}, "search": ["the learned potential PET-MAD, with D3's dispersion, relaxed 32 placings of 2 pairs of endings, and has a work of separation of 1.18 J/m² for this one", "ScAl₃ ends, before relaxing and in one cell of its face, in ScAl₃, ScAl₃ at 2.4 Å", "InTe ends, before relaxing and in one cell of its face, in In, Te at 1.8 Å"], "other_endings": ["in the same DFT with InTe ending in Te, In at 1.8 Å, which ranks 0.13 J/m² behind: contact potential +0.63 eV and work of separation 1.09 J/m², with a bare work function of 5.00 eV for InTe and Te–Al nearest across (its joined cell's furthest atom, of Te, moved 0.30 Å)", "another pair of endings ties with the first, in this ranking or in the potential's alone, so its values could have come first"], "bonding": "shortest distance across 2.78 Å (In–Al, the film's atom first); contacts within 1.17 times their covalent radii and 0.7 Å of both atoms' shortest: In–Al 5.2 per nm² at 2.78–2.85 Å, In–Sc 6.1 per nm² at 2.80–3.30 Å", "structure": {"cell_A": [[11.538, 0.0, 0.0], [-5.769, 9.993, 0.0], [0.0, 0.0, 38.4]], "symbols": "Sc Al Al Al Sc Al Al Al Sc Al Al Al Sc Al Al Al Sc Al Al Al Sc Al Al Al Sc Al Al Al Sc Al Al Al Sc Al Al Al Sc Al Al Al Sc Al Al Al Sc Al Al Al Sc Al Al Al Sc Al Al Al Sc Al Al Al Sc Al Al Al Sc Al Al Al Sc Al Al Al Sc Al Al Al Sc Al Al Al Te In Te In Te In Te In Te In Te In Te In Te In Te In Te In Te In Te In Te In Te In Te In Te In Te In Te In Te In Te In Te In Te In Te In Te In Te In Te In Te In Te In", "substrate_atoms": 80, "positions_from_the_learned_potential_A": [[-0.0, 3.33, 7.06], [4.31, 0.85, 6.97], [2.88, 3.31, 6.97], [1.46, 0.85, 6.97], [11.54, 0.0, 9.44], [1.45, 2.49, 9.37], [2.88, 0.01, 9.37], [10.08, 2.49, 9.37], [2.88, 1.67, 11.75], [-1.44, 4.16, 11.75], [-0.0, 1.67, 11.75], [1.44, 4.16, 11.75], [0.01, 3.32, 14.09], [4.32, 0.83, 14.16], [2.89, 3.35, 14.13], [1.48, 0.84, 14.06], [5.77, 9.99, 16.25], [1.47, 2.44, 16.51], [-2.93, 9.99, 16.53], [-1.42, 2.46, 16.53], [-2.89, 8.33, 7.06], [1.42, 5.84, 6.97], [-0.0, 8.3, 6.97], [-1.43, 5.84, 6.97], [8.65, 5.0, 9.44], [-1.43, 7.49, 9.37], [-0.0, 5.01, 9.37], [7.2, 7.49, 9.37], [0.0, 6.66, 11.75], [-4.33, 9.16, 11.75], [-2.88, 6.66, 11.75], [-1.44, 9.16, 11.75], [-2.9, 8.32, 14.09], [1.45, 5.82, 14.13], [0.0, 8.33, 14.12], [-1.45, 5.82, 14.12], [-2.88, 5.0, 16.52], [-1.39, 7.48, 16.47], [-0.02, 5.04, 16.47], [7.15, 7.5, 16.51], [5.76, 3.33, 7.06], [10.08, 0.85, 6.97], [8.65, 3.31, 6.97], [7.23, 0.85, 6.97], [5.77, 0.0, 9.44], [7.22, 2.49, 9.37], [8.65, 0.01, 9.37], [4.31, 2.49, 9.37], [8.65, 1.67, 11.75], [4.33, 4.16, 11.75], [5.77, 1.67, 11.75], [7.21, 4.16, 11.75], [5.77, 3.33, 14.11], [10.07, 0.86, 14.07], [8.66, 3.33, 14.15], [7.2, 0.82, 14.13], [-0.0, 9.99, 16.53], [7.23, 2.46, 16.5], [8.69, 0.05, 16.52], [4.28, 2.51, 16.5], [2.88, 8.33, 7.06], [7.19, 5.84, 6.97], [5.77, 8.3, 6.97], [4.34, 5.84, 6.97], [2.88, 5.0, 9.44], [4.34, 7.49, 9.37], [5.77, 5.01, 9.37], [1.43, 7.49, 9.37], [5.77, 6.66, 11.75], [1.44, 9.16, 11.75], [2.88, 6.66, 11.75], [4.33, 9.16, 11.75], [2.89, 8.34, 14.09], [7.22, 5.82, 14.13], [5.76, 8.29, 14.06], [4.33, 5.83, 14.15], [2.88, 5.0, 16.53], [4.35, 7.53, 16.53], [5.8, 5.03, 16.5], [1.41, 7.45, 16.47], [5.73, 3.3, 31.43], [8.21, 2.82, 30.03], [6.57, 0.93, 27.94], [5.74, 3.31, 26.26], [8.22, 2.83, 24.46], [6.55, 0.94, 22.64], [5.74, 3.31, 20.68], [8.24, 2.91, 19.05], [2.44, 6.15, 31.43], [4.91, 5.67, 30.03], [3.27, 3.79, 27.94], [2.45, 6.16, 26.26], [4.92, 5.69, 24.46], [3.29, 3.79, 22.63], [2.38, 6.25, 20.6], [4.83, 5.66, 19.05], [1.61, 1.87, 31.43], [4.09, 1.39, 30.03], [-3.32, 9.5, 27.94], [1.62, 1.88, 26.26], [4.1, 1.4, 24.46], [-3.31, 9.48, 22.64], [1.71, 1.86, 20.65], [4.15, 1.36, 19.05], [-0.86, 9.01, 31.43], [1.62, 8.53, 30.03], [-0.03, 6.64, 27.94], [-0.85, 9.02, 26.26], [1.62, 8.54, 24.46], [-0.03, 6.64, 22.67], [-0.89, 8.93, 20.59], [1.64, 8.69, 19.02], [-1.68, 4.72, 31.43], [0.79, 4.25, 30.03], [-0.85, 2.36, 27.94], [-1.67, 4.74, 26.26], [0.8, 4.26, 24.46], [-0.83, 2.37, 22.65], [-1.58, 4.75, 20.59], [0.92, 4.19, 19.02], [9.03, 0.44, 31.43], [5.74, 9.96, 30.03], [4.09, 8.07, 27.94], [9.04, 0.45, 26.26], [5.74, 9.97, 24.46], [4.08, 8.07, 22.65], [9.02, 0.54, 20.65], [5.74, 9.97, 19.06], [6.56, 7.58, 31.43], [-2.51, 7.1, 30.03], [7.39, 5.21, 27.94], [6.57, 7.59, 26.26], [-2.5, 7.11, 24.46], [7.4, 5.19, 22.63], [6.5, 7.52, 20.64], [-2.62, 7.05, 19.02]], "relaxed_positions_A": [[-0.0, 3.33, 7.06], [4.31, 0.85, 6.97], [2.88, 3.31, 6.97], [1.46, 0.85, 6.97], [11.54, 0.0, 9.44], [1.45, 2.49, 9.37], [2.88, 0.01, 9.37], [10.08, 2.49, 9.37], [2.88, 1.67, 11.75], [-1.44, 4.16, 11.75], [0.0, 1.67, 11.75], [1.44, 4.16, 11.75], [0.01, 3.32, 14.12], [4.31, 0.83, 14.17], [2.89, 3.34, 14.12], [1.47, 0.84, 14.09], [5.77, 9.99, 16.3], [1.49, 2.43, 16.51], [-2.92, 9.95, 16.57], [-1.38, 2.48, 16.57], [-2.89, 8.33, 7.06], [1.42, 5.84, 6.97], [-0.0, 8.3, 6.97], [-1.43, 5.84, 6.97], [8.65, 5.0, 9.44], [-1.43, 7.49, 9.37], [-0.0, 5.01, 9.37], [7.2, 7.49, 9.37], [0.0, 6.66, 11.75], [-4.33, 9.16, 11.75], [-2.88, 6.66, 11.75], [-1.44, 9.16, 11.75], [-2.9, 8.32, 14.12], [1.45, 5.82, 14.12], [0.0, 8.33, 14.13], [-1.45, 5.83, 14.12], [-2.88, 5.0, 16.52], [-1.39, 7.49, 16.47], [-0.02, 5.03, 16.46], [7.14, 7.48, 16.52], [5.76, 3.33, 7.06], [10.08, 0.85, 6.97], [8.65, 3.31, 6.97], [7.23, 0.85, 6.97], [5.77, 0.0, 9.44], [7.22, 2.49, 9.37], [8.65, 0.01, 9.37], [4.31, 2.49, 9.37], [8.65, 1.67, 11.75], [4.33, 4.16, 11.75], [5.77, 1.67, 11.75], [7.21, 4.16, 11.75], [5.77, 3.33, 14.13], [10.08, 0.85, 14.09], [8.66, 3.32, 14.16], [7.2, 0.82, 14.12], [0.0, 9.99, 16.53], [7.22, 2.45, 16.49], [8.69, 0.07, 16.51], [4.29, 2.51, 16.49], [2.88, 8.33, 7.06], [7.19, 5.84, 6.97], [5.77, 8.3, 6.97], [4.34, 5.84, 6.97], [2.88, 5.0, 9.44], [4.34, 7.49, 9.37], [5.77, 5.01, 9.37], [1.43, 7.49, 9.37], [5.77, 6.66, 11.75], [1.44, 9.16, 11.75], [2.88, 6.66, 11.75], [4.33, 9.16, 11.75], [2.88, 8.34, 14.12], [7.22, 5.82, 14.12], [5.76, 8.3, 14.08], [4.33, 5.84, 14.16], [2.88, 5.0, 16.52], [4.32, 7.55, 16.58], [5.81, 5.03, 16.48], [1.42, 7.45, 16.47], [5.73, 3.29, 31.47], [8.21, 2.82, 30.07], [6.56, 0.93, 27.97], [5.74, 3.31, 26.3], [8.21, 2.83, 24.5], [6.56, 0.95, 22.66], [5.74, 3.32, 20.73], [8.22, 2.91, 19.05], [2.44, 6.15, 31.47], [4.91, 5.67, 30.07], [3.27, 3.78, 27.97], [2.45, 6.16, 26.3], [4.92, 5.69, 24.5], [3.29, 3.81, 22.66], [2.4, 6.2, 20.66], [4.82, 5.67, 19.04], [1.61, 1.87, 31.47], [4.09, 1.39, 30.07], [-3.33, 9.49, 27.97], [1.62, 1.88, 26.3], [4.09, 1.4, 24.5], [-3.32, 9.48, 22.67], [1.71, 1.88, 20.7], [4.15, 1.34, 19.04], [-0.86, 9.0, 31.47], [1.61, 8.53, 30.07], [-0.03, 6.64, 27.97], [-0.85, 9.02, 26.3], [1.62, 8.54, 24.5], [-0.02, 6.64, 22.68], [-0.86, 8.97, 20.69], [1.61, 8.64, 19.03], [-1.69, 4.72, 31.47], [0.79, 4.25, 30.07], [-0.85, 2.36, 27.97], [-1.68, 4.73, 26.3], [0.8, 4.26, 24.5], [-0.83, 2.37, 22.66], [-1.63, 4.76, 20.63], [0.89, 4.18, 19.01], [9.03, 0.44, 31.47], [5.73, 9.96, 30.07], [4.09, 8.07, 27.97], [9.04, 0.45, 26.3], [5.74, 9.97, 24.5], [4.08, 8.08, 22.66], [9.0, 0.53, 20.68], [5.74, 9.97, 19.1], [6.56, 7.58, 31.47], [-2.51, 7.1, 30.07], [7.39, 5.21, 27.97], [6.57, 7.59, 26.3], [-2.5, 7.11, 24.5], [7.41, 5.19, 22.65], [6.53, 7.52, 20.69], [-2.58, 7.1, 19.02]], "largest_force_eV_per_A": 0.015}, "run_times": ["structure search with the learned potential PET-MAD and D3 (136 atoms): 279 s on 16 vCPUs (AMD EPYC).", "r²SCAN+rVV10 relaxation of a slab in our DFT code, 5 runs (56 to 136 atoms): 73 to 321 s each on 16 vCPUs (Intel Xeon).", "r²SCAN+rVV10 single point of a slab in our DFT code, 5 runs (56 to 136 atoms): 34 to 826 s each on 16 vCPUs (Intel Xeon)."]}